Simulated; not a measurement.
{"formula": "TlCuHfSe3", "space_group": "Cmcm", "property": "infrared spectrum", "method": {"name": "r²SCAN, from the harmonic vibrations at Γ and the Born charges", "program": "dft", "known_error": "In our tests of r²SCAN on 200 measured infrared and Raman lines of 41 crystals, half of the frequencies were within 1.6% and nine in ten within 7%, soft ones worst, but no intensity was compared with a measurement."}, "notes": ["By symmetry, the optical modes are 5Ag + 4B1g + B2g + 5B3g, seen in Raman spectra alone; 6B1u + 6B2u + 4B3u, seen in infrared spectra alone; and 2Au, seen in neither.", "Only a few kinds of bond are examined in naming a mode's motion, so it may also stretch others.", "The lines are at their harmonic, transverse frequencies. Stability away from Γ wasn't calculated. Intensities are areas, averaged over directions and for a mole of the formula as it's written. A relative one has the largest as 100, and is null where symmetry forbids the line. Brackets give the direction of the field that is absorbed. Only the main shares of the kinetic energy are given.", "The values leave out spin–orbit coupling.", "The remaining notes are on the crystal's structure and ground state.", "r²SCAN puts Cu's and Ag's filled d levels too high, so such a compound's gap is typically 0.6 to 1.1 eV too narrow, and can close."], "structure": {"cell": {"a": 3.848, "b": 14.698, "c": 10.142}, "sites": [["Tl", "4c", 0, 0.2516, 0.25], ["Cu", "4c", 0, 0.5375, 0.25], ["Hf", "4a", 0, 0, 0], ["Se", "4c", 0, 0.9355, 0.25], ["Se", "8f", 0, 0.3758, 0.549]], "relaxed_in": "r²SCAN", "starting_structure": "a calculated one from the Materials Project"}, "values": {"infrared_active_lines": 16, "strongest_line_cm-1": 94, "its_intensity_km_per_mol": 695, "total_intensity_km_per_mol": 1816, "highest_polar_longitudinal_frequency_cm-1": 220, "lines": [{"frequency_cm-1": 27, "symmetry": "B1u (∥ c)", "relative_intensity": 1, "raman_active": false, "kinetic_energy": "Tl 54%, Hf 40%"}, {"frequency_cm-1": 30, "symmetry": "B1g", "relative_intensity": null, "raman_active": true, "kinetic_energy": "Tl 97%"}, {"frequency_cm-1": 35, "symmetry": "B3u (∥ a)", "relative_intensity": 0, "raman_active": false, "kinetic_energy": "Tl 62%, Hf 26%"}, {"frequency_cm-1": 40, "symmetry": "Ag", "relative_intensity": null, "raman_active": true, "kinetic_energy": "Tl 97%"}, {"frequency_cm-1": 42, "symmetry": "B3g", "relative_intensity": null, "raman_active": true, "kinetic_energy": "Tl 100%"}, {"frequency_cm-1": 43, "symmetry": "Au", "relative_intensity": null, "raman_active": false, "kinetic_energy": "Hf 74%, Se 26%"}, {"frequency_cm-1": 51, "symmetry": "B2u (∥ b)", "relative_intensity": 14, "raman_active": false, "kinetic_energy": "Tl 69%, Se 20%"}, {"frequency_cm-1": 53, "symmetry": "B3u (∥ a)", "relative_intensity": 7, "raman_active": false, "kinetic_energy": "Cu 56%, Se 23%"}, {"frequency_cm-1": 53, "symmetry": "B1u (∥ c)", "relative_intensity": 45, "raman_active": false, "kinetic_energy": "Se 34%, Hf 29%, Cu 28%"}, {"frequency_cm-1": 60, "symmetry": "B1u (∥ c)", "relative_intensity": 5, "raman_active": false, "kinetic_energy": "Se 48%, Hf 45%"}, {"frequency_cm-1": 62, "symmetry": "B1g", "relative_intensity": null, "raman_active": true, "kinetic_energy": "Cu 64%, Se 33%"}, {"frequency_cm-1": 67, "symmetry": "Ag", "relative_intensity": null, "raman_active": true, "kinetic_energy": "Se 55%, Cu 43%"}, {"frequency_cm-1": 86, "symmetry": "B3g", "relative_intensity": null, "raman_active": true, "kinetic_energy": "Cu 50%, Se 50%"}, {"frequency_cm-1": 87, "symmetry": "B2u (∥ b)", "relative_intensity": 0, "raman_active": false, "kinetic_energy": "Se 45%, Cu 31%, Hf 24%"}, {"frequency_cm-1": 94, "symmetry": "Au", "relative_intensity": null, "raman_active": false, "kinetic_energy": "Se 74%, Hf 26%"}, {"frequency_cm-1": 94, "symmetry": "B3u (∥ a)", "relative_intensity": 100, "raman_active": false, "kinetic_energy": "Se 64%, Hf 34%"}, {"frequency_cm-1": 120, "symmetry": "B2u (∥ b)", "relative_intensity": 0, "raman_active": false, "kinetic_energy": "Hf 84%"}, {"frequency_cm-1": 137, "symmetry": "B1g", "relative_intensity": null, "raman_active": true, "kinetic_energy": "Se 99%"}, {"frequency_cm-1": 138, "symmetry": "B2g", "relative_intensity": null, "raman_active": true, "kinetic_energy": "Se 100%"}, {"frequency_cm-1": 143, "symmetry": "B1u (∥ c)", "relative_intensity": 59, "raman_active": false, "kinetic_energy": "Se 61%, Cu 26%"}, {"frequency_cm-1": 156, "symmetry": "B3g", "relative_intensity": null, "raman_active": true, "kinetic_energy": "Se 92%"}, {"frequency_cm-1": 168, "symmetry": "Ag", "relative_intensity": null, "raman_active": true, "kinetic_energy": "Se 98%"}, {"frequency_cm-1": 170, "symmetry": "B2u (∥ b)", "relative_intensity": 5, "raman_active": false, "kinetic_energy": "Se 87%"}, {"frequency_cm-1": 172, "symmetry": "B1u (∥ c)", "relative_intensity": 0, "raman_active": false, "kinetic_energy": "Se 57%, Hf 41%"}, {"frequency_cm-1": 173, "symmetry": "B1g", "relative_intensity": null, "raman_active": true, "kinetic_energy": "Se 67%, Cu 33%", "motion": "stretches Cu–Se"}, {"frequency_cm-1": 174, "symmetry": "B3u (∥ a)", "relative_intensity": 2, "raman_active": false, "kinetic_energy": "Se 67%, Cu 32%", "motion": "stretches Cu–Se"}, {"frequency_cm-1": 181, "symmetry": "Ag", "relative_intensity": null, "raman_active": true, "kinetic_energy": "Se 56%, Cu 44%", "motion": "stretches Cu–Se"}, {"frequency_cm-1": 184, "symmetry": "B2u (∥ b)", "relative_intensity": 4, "raman_active": false, "kinetic_energy": "Se 64%, Hf 29%"}, {"frequency_cm-1": 197, "symmetry": "B3g", "relative_intensity": null, "raman_active": true, "kinetic_energy": "Se 82%, Cu 18%"}, {"frequency_cm-1": 197, "symmetry": "Ag", "relative_intensity": null, "raman_active": true, "kinetic_energy": "Se 90%"}, {"frequency_cm-1": 205, "symmetry": "B2u (∥ b)", "relative_intensity": 17, "raman_active": false, "kinetic_energy": "Se 48%, Cu 34%, Hf 18%", "motion": "stretches Cu–Se"}, {"frequency_cm-1": 212, "symmetry": "B3g", "relative_intensity": null, "raman_active": true, "kinetic_energy": "Se 76%, Cu 24%", "motion": "stretches Cu–Se"}, {"frequency_cm-1": 213, "symmetry": "B1u (∥ c)", "relative_intensity": 1, "raman_active": false, "kinetic_energy": "Se 59%, Cu 35%", "motion": "stretches Cu–Se"}]}, "ground_state": {"method": "r²SCAN", "program": "dft", "energy_above_hull_meV_per_atom": 0, "magnetic_order": "none"}, "notes_on_the_results": {"notes": ["The Born charges, as means over directions and each element's atoms, are 2.39 for Tl, 0.15 for Cu, 6.01 for Hf and −2.85 for Se. A line's dipole needn't follow from the mean Born charges, since their principal values run from 1.91 to 3.28 for Tl, from 2.99 to 7.60 for Hf and from −5.01 to −1.45 for Se."]}, "run_times": {"this_property": ["r²SCAN DFPT Γ-point phonons, permittivity and Born charges with their ground state (12 atoms, 144 k-points, further k-points of its own for the field's response): 4.6 min on 16 vCPUs (Intel Xeon)."]}}